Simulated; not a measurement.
{"formula": "NaNO2", "space_group": "Imm2", "property": "the electronic and static permittivities, Born charges and optical vibrations at Γ", "method": {"name": "the dielectric response, starting from the crystal as relaxed in r²SCANh", "program": "our DFT code", "run_in": "r²SCANh", "as_run": ["Our DFT code calculated the response to a field and the vibrations at Γ by perturbation theory in r²SCANh, for the relaxed crystal."], "by_quantity": ["birefringence: r²SCANh, of the electrons alone, at long wavelengths; in size", "refractive index: r²SCANh, of the electrons alone, at long wavelengths"], "in_general": "Perturbation theory gives the electronic permittivity and, except in most magnets, the Born charges. Where it can't take the ground state's functional, another stands in. Harmonic vibrations give the ions' part. Against measurements, r²SCAN's electronic permittivity was typically 5% off (HSE06's 2%), at worst 31% high or 66% low, and the top frequency 3%. Across 120 crystals, r²SCAN's static permittivity was typically 4% off below 20, and 21% above. Our DFT code gives the electrons' response and force constants. A repeat uses VASP. Our own scripts take slopes where runs give only forces or Berry phases, impose symmetry and sum rules, find the modes, and apply Gonze and Lee's formulas."}, "notes": ["Our DFT code calculated the response to a field and the vibrations at Γ by perturbation theory in r²SCANh, for the relaxed crystal."], "structure": {"cell": {"a": 3.484, "b": 5.372, "c": 5.506}, "sites": [["Na", "2a", 0, 0, 0], ["N", "2a", 0, 0, 0.4647], ["O", "4d", 0, 0.1955, 0.5875]], "relaxed_in": "r²SCANh", "starting_structure": "a measured one from the Crystallography Open Database"}, "values": {"electronic_permittivity": 2.13, "static_permittivity": 4.5, "refractive_index": 1.46, "birefringence": 0.273, "lowest_optical_vibration_at_Γ_in_cm⁻¹": 138, "highest_vibration_at_Γ_without_the_longitudinal_shift_in_cm⁻¹": 1404, "highest_vibration_at_Γ_with_the_longitudinal_shift_in_cm⁻¹": 1437}, "notes_on_the_results": {"notes": ["Electronic permittivity ε∞, with the ions held: 1.79 along a, 2.60 along b and 2.01 along c, with a mean of 2.13. Well below the gap and above the vibrations, the mean gives a refractive index of 1.460, and the birefringence is 0.273.", "Born charges in e, as means over directions: Na +1.10, N +0.93 (principal values −0.10, +0.23 and +2.67), O −1.02 (principal values −2.08, −0.50 and −0.46). For a shift and a field along c they are +1.06, +0.23 and −0.65.", "Static permittivity, with the ions free and the cell held: 3.93 along a, 5.92 along b and 3.58 along c, with a mean of 4.48. Of the 2.34 that the ions add to the mean, 0.62 comes from the vibration at 167 cm⁻¹ (kinetic energy 62% Na and 28% N), 0.57 from that at 212 cm⁻¹ (53% O and 46% Na) and 0.52 from that at 216 cm⁻¹ (67% Na and 24% O). The polar vibrations' mean frequency, weighted by what each adds and taken over inverse squares, is 199 cm⁻¹.", "Optical vibrations at Γ, without the longitudinal shift, in cm⁻¹: 138, 167*, 172*, 212*, 216*, 253*, 858*, 1295*, 1404*. Those marked * are infrared-active. The lowest one's kinetic energy is 100% O, and the highest one's 52% N and 48% O. With the field that a long polar wave brings, the highest frequency in any direction is 1437 cm⁻¹, and that vibration's kinetic energy is 60% N and 39% O."]}, "run_times": {"this_calculation": ["Our DFT code, r²SCANh DFPT Γ-point phonons with their ground state (4 atoms, 256 k-points): 2.1 min on 16 vCPUs (AMD EPYC).", "Our DFT code, r²SCANh single point (4 atoms, 45 k-points): 14 s on 16 vCPUs (AMD EPYC).", "Our DFT code, r²SCANh DFPT permittivity and Born charges with their ground state (4 atoms, 45 k-points): 1.8 min on 16 vCPUs (AMD EPYC).", "Together these used 66 vCPU-minutes."]}}